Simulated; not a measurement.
{"fragment": "CH3C(CH2)CH2", "formula": "C4H7", "face": "Al₃Sc(111)", "about": "Part of a network of reactions for the thermal atomic layer deposition of Al3Sc on itself. The slab was cut from the crystal at rev-vdW-DF2's lattice (a = 4.094 Å), and is 7.3 Å thick, with its lowest 50% of atoms held and Al and Sc outermost. In rev-vdW-DF2 it had the lowest surface energy of 9 endings of 5 low-index faces that aren't polar, each in its smallest cell, at chemical potentials midway between those of the film's equilibria with its two neighbouring solids. In rev-vdW-DF2's tests of this slab with Cl, CO and an adatom, a finer k-mesh than the energies' moved an energy of adsorption by up to 0.03 eV (2.3%), a wider cell (where the site was the same) by 0.04 eV (2.8%), and more held layers by 0.11 eV (7.6%), where the percentages are of those energies' mean size.", "method": "Plane-wave PAW DFT. rev-vdW-DF2 made the structures and vibrations, from starts that learned potentials proposed, and r²SCAN+rVV10, optB88-vdW and RPBE are single points on those structures. optB88-vdW is close kin to rev-vdW-DF2, so their agreement shows little, and RPBE has no dispersion, so it binds large fragments too weakly. A star marks what is adsorbed. Each fragment is alone in its cell on a clean face, where a film that grows is crowded and rough. Energies are electronic, with no zero-point energy unless they say so. The slab is Al48Sc16, with its lowest 32 atoms held, in a cell of 1.16 nm² by 25 Å, with a dipole correction. Its k-mesh is 2×2 shifted for structures and 3×3 shifted for energies, which are extrapolated from a Gaussian smearing of 0.2 eV. Each energy had a search for lower electronic states. rev-vdW-DF2's also tested for a magnet, and the other methods have spin only where it found one. Free molecules and solids were relaxed in rev-vdW-DF2 too, in cells and meshes of their own, and each method has one cutoff for them and the slab. Atoms count as bonded within 1.22 times the sum of their covalent radii plus 0.1 Å, and hollows of different stacking aren't told apart. Wavenumbers are with the slab held still, so by the reduced mass the stretch of a bond to one of its atoms is too low, by up to about half where that atom is much the lighter.", "search": "The learned potential PET-MAD relaxed 112 starts, which were made by docking it at random sites. It then tried 64 changes to the lowest. Another learned potential relaxed 144 more starts. DFT relaxed 5 of the proposed structures.", "known_errors": ["Against 9 binding energies of H, O and small molecules on Ru, Rh and Ir, derived from measurements, the mean absolute error was 0.33 eV (29% of the mean size) in rev-vdW-DF2, 0.49 (43%) in r²SCAN+rVV10, 0.33 (29%) in optB88-vdW and 0.29 (25%) in RPBE. In rev-vdW-DF2, all of them were too strong. RPBE's error is mostly that of NH₃ and two alkanes, which it binds too weakly or not at all. In rev-vdW-DF2, 7 differences between them of over 0.2 eV (0.61 on average) were 25% off, and 100% had the right sign. So rev-vdW-DF2 missed our pass mark (0.2 eV and 25%, with differences under 50% off and 85% right in sign). Trends between faces are barely tested. No measured case had a halogen, a precursor or a large ligand, or was on Mo or a compound.", "A random 75 early fragments were searched again, about three times as hard and from another seed. In rev-vdW-DF2 that found a state over 0.1 eV lower (3% of a mean formation energy) in 6 of them, by at most 0.8 eV. The larger ones among them had had about 50 to 65 starts on PET-MAD, where later ones have 112."], "first_starts_that_became_something_else_on_PET-MAD": {"cyclo[C(CH3)CH2CH2]*": 1}, "formation_energy_eV": {"reaction": "4 CH4(g) → CH3C(CH2)CH2* + 4.5 H2(g)", "rev-vdW-DF2": 2.91, "r²SCAN+rVV10": 3.32, "optB88-vdW": 2.86, "RPBE": 4.2, "range": "1.34 eV, 40% of their mean size (0.46 eV without RPBE)", "signs": "agree"}, "in_rev-vdW-DF2": {"bonded": "C to 1 Al and 1 Sc; C to 1 Sc (×2)", "bonds_to_the_slab_Å": {"C1–Al(s)": [2.26], "C1–Sc(s)": [2.65], "C4–Sc(s)": [2.53], "C5–Sc(s)": [2.62]}, "own_bonds_Å": {"C1–C4": 1.46, "C4–C5": 1.38, "C4–C8": 1.51}, "bader_charge_e": -0.74, "bader_charges_e": {"C1": -0.56, "C4": -0.09, "C5": -0.2, "C8": 0.02}, "work_function_eV": {"clean": 4.43, "with_it": 3.99}, "d_band_centre_of_the_bonded_atoms_when_clean_eV": 1.95, "largest_move_of_a_slab_atom_Å": 0.25, "wavenumbers_cm-1": "42 80 103 160 201 223 269 393 414 515 639 701 785 819 935 956 986 1014 1066 1269 1348 1364 1399 1419 1425 1516 2914 2932 2965 2997 3010 3040 3125", "poses_and_their_eV_above_it_on_the_structures_mesh": [["C to 1 Al and 1 Sc; C to 1 Sc (×2)", 0.0], ["C to 1 Sc (×2); C to 1 Al and 1 Sc", 0.03], ["C to 1 Al and 1 Sc; C to 1 Sc (×2)", 0.03]], "structure_Å": "C1 0.00 0.00 2.02; H2 -0.81 -0.64 2.40; H3 -0.22 1.06 2.22; C4 1.31 -0.44 2.51; C5 2.40 0.40 2.53; H6 3.35 0.06 2.93; H7 2.29 1.48 2.39; C8 1.42 -1.82 3.10; H9 1.13 -1.77 4.16; H10 2.45 -2.21 3.04; H11 0.75 -2.55 2.61; Sc(s) 1.77 -0.14 0.04; Al(s) -1.08 -0.21 0.04"}, "run_times": ["a search for a fragment's poses with the learned potential PET-MAD (75 atoms): 310 s on 16 vCPUs (AMD EPYC).", "relaxations with a learned potential, and not DFT (75 atoms): 10 s on one shared H100.", "rev-vdW-DF2 relaxation of a slab, 6 runs (64 to 75 atoms): 17 to 236 s each on 16 vCPUs (AMD EPYC, Intel Xeon).", "rev-vdW-DF2 single point on a slab, with a search for lower electronic states, 3 runs (64 to 75 atoms): 14 to 243 s each on 16 vCPUs (AMD EPYC, Intel Xeon).", "r²SCAN+rVV10 single point on a slab, with a search for lower electronic states, 2 runs (64 to 75 atoms): 59 to 261 s each on 16 vCPUs (AMD EPYC, Intel Xeon).", "optB88-vdW single point on a slab, with a search for lower electronic states, 2 runs (64 to 75 atoms): 23 to 26 s each on 16 vCPUs (AMD EPYC).", "RPBE single point on a slab, with a search for lower electronic states, 2 runs (64 to 75 atoms): 12 to 24 s each on 16 vCPUs (AMD EPYC).", "rev-vdW-DF2 force constants of an adsorbate by finite differences in the DFT code, 2 runs (75 atoms): 332 to 455 s each on 16 vCPUs (Intel Xeon)."]}